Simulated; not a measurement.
{"formula": "Ti2RhIr5", "space_group": "Amm2", "property": "electric field gradients and quadrupole couplings", "method": {"name": "r²SCAN", "program": "dft", "known_error": "These runs use's own PAW data, which differ from the ground state's."}, "notes": ["The gradients are for atoms at rest. Vzz is the tensor's principal value of largest size. A coupling is the size of eQVzz/h, for the isotope's tabulated quadrupole moment Q (Stone, IAEA, INDC(NDS)-0833, 2021). A site's number counts its element's sites in the structure's order.", "Spin–orbit coupling is left out, which can move the gradients at and beside Ir. In our tests it moved some heavy elements' by next to nothing, and Bi's in Bi₂Se₃ by over half."], "caution": "Some of these results are doubtful; see the notes after them.", "structure": {"cell": {"a": 4.387, "b": 5.49, "c": 9.481}, "sites": [["Ti", "2a", 0, 0, 0], ["Ti", "2b", 0.5, 0, 0.3314], ["Rh", "2a", 0, 0, 0.4991], ["Ir", "2b", 0.5, 0, 0.8321], ["Ir", "4d", 0, 0.249, 0.7476], ["Ir", "4e", 0.5, 0.2479, 0.5825]], "relaxed_in": "r²SCAN", "starting_structure": "a calculated one from the Open Quantum Materials Database"}, "values": {"sites": {"Ti1": {"Vzz_1e21_V_per_m2": -1.24, "asymmetry": 0.95, "isotope": "49Ti", "quadrupole_coupling_size_MHz": 7.4, "highest_NQR_line_MHz": 1.43}, "Ti2": {"Vzz_1e21_V_per_m2": 0.6, "asymmetry": 0.34, "isotope": "49Ti", "quadrupole_coupling_size_MHz": 3.61, "highest_NQR_line_MHz": 0.764}, "Rh": {"Vzz_1e21_V_per_m2": 1.73, "asymmetry": 0.15}, "Ir1": {"Vzz_1e21_V_per_m2": 3.25, "asymmetry": 0.77, "Vzz_axis": "along b (towards a neighbouring Ti)", "isotope": "191Ir", "quadrupole_coupling_size_MHz": 64.1, "highest_NQR_line_MHz": 35.1}, "Ir2": {"Vzz_1e21_V_per_m2": 5.97, "asymmetry": 0.33, "Vzz_axis": "at 55° to its shortest bond (to Ir)", "isotope": "191Ir", "quadrupole_coupling_size_MHz": 118, "highest_NQR_line_MHz": 59.9}, "Ir3": {"Vzz_1e21_V_per_m2": -5.44, "asymmetry": 0.7, "Vzz_axis": "at 71° to its shortest bond (to Ir)", "isotope": "191Ir", "quadrupole_coupling_size_MHz": 107, "highest_NQR_line_MHz": 57.9}}}, "ground_state": {"method": "r²SCAN", "program": "dft", "energy_above_hull_meV_per_atom": 48, "magnetic_order": "none"}, "notes_on_the_results": {"notes": ["By Löwdin's projections in the DFT code, Ir1's d orbitals hold 7.92 electrons, and dxy + dx²−y² − (dxz + dyz)/2 − dz² is 0.00, with z along the axis of Vzz; Ir2's d orbitals hold 7.92 electrons, and dxy + dx²−y² − (dxz + dyz)/2 − dz² is 0.00, with z along the axis of Vzz; Ir3's d orbitals hold 7.93 electrons, and dxy + dx²−y² − (dxz + dyz)/2 − dz² is +0.03, with z along the axis of Vzz. These counts move charge from anions to cations, so they compare only between sites with like neighbours, and to about 0.03 electron. A positive imbalance makes Vzz more positive, but uneven p orbitals, which aren't counted, often outweigh it.", "The gradient at Ir1, Ir2 and Ir3 is less sure than the known error says.", "At Ti1, Ti2 and Rh, a coarser mesh of k-points may change the gradient by up to a quarter, or by 0.04 × 10²¹ V/m² where it is small.", "Where the asymmetry is near 1, Vzz's sign and axis say little.", "The remaining notes are on the crystal's structure and ground state.", "Another structure of this formula, one from Alexandria in space group Pbam, lies 48 meV per atom below the crystal."]}, "run_times": {"this_property": ["r²SCAN single point with electric field gradients (8 atoms, 3,744 k-points): 64 s on 4 vCPUs (AMD EPYC).", "r²SCAN single point with electric field gradients on a coarser k-mesh as a check (8 atoms, 1,728 k-points): 2.2 min on 4 vCPUs (Intel Xeon).", "r²SCAN single point (8 atoms, 768 k-points): 84 s on 4 vCPUs (Intel Xeon).", "Together these used 19 vCPU-minutes."]}}